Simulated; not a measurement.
{"formula": "C20H18CdN8O10", "space_group": "P-1", "property": "Bader charges", "method": {"name": "r²SCAN+rVV10, with Bader's analysis of the density", "program": "our DFT code", "known_error": "In our tests on over 100 crystals, our DFT code's and VASP's mean charges of an element differed by 0.01 e in the median, and by about 0.3 e at most, in perchlorates, where our DFT code's match a calculation with all the electrons."}, "notes": ["Sites are numbered by element in the order of the structure's list, and are given only where an element's atoms differ by 0.05 e or more.", "A Bader charge is not an oxidation state: in a salt it's usually smaller, and in an alloy it also counts how the atoms share the space.", "Our own script averages the atoms' charges, and gives any maximum of the density on a bond between two like atoms of a non-metal or metalloid to those atoms."], "caution": "The crystal's structure or ground state is in some doubt; see the notes after the results.", "values": {"mean_charges_e": {"Cd": 1.45, "C": 0.72, "O": -1.2, "N": -1.31, "H": 0.37}, "charges_of_unlike_sites_e": {"C1": 1.49, "C2": 0.96, "C3": 0.93, "C4": 0.14, "C5": 0.45, "C6": 0.95, "C7": 0.24, "C8": 0.46, "C9": 1.57, "C10": 0.01, "O1": -1.22, "O2": -1.21, "O3": -1.24, "O4": -1.2, "O5": -1.12, "N1": -1.27, "N2": -1.34, "N3": -1.35, "N4": -1.28, "H1": 0.54, "H2": 0.62, "H3": 0.05, "H4": 0.64, "H5": 0.63, "H6": 0.08, "H7": 0.08, "H8": 0.63, "H9": 0.04}, "mean_basin_volumes_Å3": {"Cd": 14.7, "C": 8.2, "O": 17.0, "N": 19.0, "H": 4.1}}, "structure": {"cell": {"a": 6.928, "b": 8.047, "c": 11.098, "alpha": 82.52, "beta": 73.49, "gamma": 88.02}, "sites": [["Cd", "1a", 0, 0, 0], ["C", "2i", 0.1308, 0.6481, 0.5851], ["C", "2i", 0.1891, 0.1976, 0.5875], ["C", "2i", 0.2197, 0.8109, 0.7363], ["C", "2i", 0.2727, 0.7472, 0.621], ["C", "2i", 0.3265, 0.5596, 0.0824], ["C", "2i", 0.3315, 0.0878, 0.3896], ["C", "2i", 0.3588, 0.1785, 0.4838], ["C", "2i", 0.4019, 0.3829, 0.1022], ["C", "2i", 0.4246, 0.6534, 0.4265], ["C", "2i", 0.4564, 0.751, 0.5273], ["O", "2i", 0.0449, 0.3856, 0.357], ["O", "2i", 0.1577, 0.255, 0.9064], ["O", "2i", 0.2785, 0.9651, 0.0711], ["O", "2i", 0.4534, 0.3724, 0.672], ["O", "2i", 0.4922, 0.6715, 0.0175], ["N", "2i", 0.0465, 0.2126, 0.6707], ["N", "2i", 0.1689, 0.8596, 0.8342], ["N", "2i", 0.2314, 0.5952, 0.4697], ["N", "2i", 0.3139, 0.0116, 0.3117], ["H", "2i", 0.1653, 0.5251, 0.4205], ["H", "2i", 0.1787, 0.2764, 0.8157], ["H", "2i", 0.2189, 0.5663, 0.0261], ["H", "2i", 0.2721, 0.9628, 0.1604], ["H", "2i", 0.2891, 0.2717, 0.9189], ["H", "2i", 0.2541, 0.6051, 0.1728], ["H", "2i", 0.277, 0.2964, 0.1462], ["H", "2i", 0.3719, 0.8766, 0.039], ["H", "2i", 0.4961, 0.6234, 0.8377]], "relaxed_in": "r²SCAN+rVV10", "starting_structure": "a measured one from the Crystallography Open Database"}, "ground_state": {"method": "r²SCAN+rVV10", "program": "our DFT code", "energy_above_hull_meV_per_atom": 275, "magnetic_order": "none"}, "notes_on_the_results": {"notes": ["The basins leave out 2% of the cell, where the density is under 0.001 electrons per bohr³.", "The remaining notes are on the crystal's structure and ground state.", "Its volume ends 6% smaller than in the measured structure from which it began. The calculation leaves out thermal and zero-point expansion.", "In our tests on crystals of molecules, so narrow a gap in r²SCAN+rVV10 was typically 25 to 40% narrower than HSE06's, which may itself be too narrow."]}, "run_times": {"this_property": ["Our DFT code, r²SCAN+rVV10 single point with Bader charges (57 atoms, 72 k-points): 40 s on 16 vCPUs (AMD EPYC)."]}}